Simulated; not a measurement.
{"formula": "Ag3NbSe2S2", "space_group": "Cmm2", "property": "Seebeck coefficient against doping and temperature", "of": {"carriers": "holes"}, "method": {"name": "Boltzmann equation at a constant relaxation time, on HSE06's bands with spin–orbit coupling, as our own script fitted them to its levels and r²SCAN's", "program": "The DFT code and BoltzTraP2 26.3.1", "known_error": "In our only tests with gaps over 1 eV in r²SCAN, on three oxides and TiCoSb, whose gaps reach 2.2 eV, it fell short of all 14 measured coefficients, typically by a third."}, "notes": ["BoltzTraP2 interpolated the bands from 218 k-points that symmetry leaves distinct, and misses further points near the edges by about 1 meV.", "Each mass is that of one parabolic band with as many holes and the same conductivity or Seebeck coefficient.", "The values without an axis are for grains of all orientations side by side.", "While one sign of carrier conducts, the coefficient depends on how the relaxation time changes with energy, and not on its length. The second set of values has scattering in proportion to the density of states, which in doped crystals missed measurements by more, nearly always falling short, and sometimes had the wrong sign.", "Doping only moves the Fermi level in the static crystal's bands, which is crude at 10²¹ per cm³. Phonon drag and polarons are left out, and whether the crystal can be so doped or so heated isn't calculated.", "The remaining notes are on the crystal's structure and ground state.", "r²SCAN+rVV10 puts Cu's and Ag's filled d levels too high, so such a compound's gap is typically 0.6 to 1.1 eV too narrow, and can close."], "values": {"net_doping_per_cm3": [1e+18, 1e+19, 1e+20, 1e+21], "seebeck_coefficient_microvolt_per_K": {"300 K": [477, 287, 148, 70], "600 K": [636, 440, 260, 115], "900 K": [712, 514, 321, 146]}, "seebeck_coefficient_with_scattering_by_density_of_states_microvolt_per_K": {"300 K": [390, 198, 48, 39], "600 K": [508, 312, 138, 65], "900 K": [593, 396, 211, 87]}, "seebeck_coefficient_by_axis_microvolt_per_K": {"a": {"300 K": [474, 283, 141, 66], "600 K": [627, 431, 252, 111], "900 K": [704, 506, 314, 143]}, "b": {"300 K": [489, 299, 159, 70], "600 K": [648, 451, 269, 116], "900 K": [717, 519, 326, 146]}, "c": {"300 K": [470, 279, 144, 73], "600 K": [634, 438, 261, 119], "900 K": [714, 516, 324, 150]}}, "conductivity_over_relaxation_time_1e18_per_ohm_m_s": {"300 K": [0.037, 0.36, 3.3, 29], "600 K": [0.032, 0.32, 3.1, 28], "900 K": [0.029, 0.29, 2.8, 26]}, "conductivity_over_relaxation_time_by_axis_1e18_per_ohm_m_s": {"a": {"300 K": [0.04, 0.39, 3.5, 28], "600 K": [0.033, 0.33, 3.1, 26], "900 K": [0.028, 0.28, 2.8, 24]}, "b": {"300 K": [0.035, 0.34, 3.4, 33], "600 K": [0.033, 0.33, 3.3, 31], "900 K": [0.031, 0.31, 3.1, 29]}, "c": {"300 K": [0.035, 0.35, 3.0, 26], "600 K": [0.029, 0.29, 2.8, 25], "900 K": [0.026, 0.26, 2.6, 24]}}, "fermi_level_below_the_valence_band_top_eV": {"300 K": [-0.07, -0.01, 0.08, 0.23], "600 K": [-0.22, -0.1, 0.03, 0.22], "900 K": [-0.41, -0.23, -0.04, 0.19]}, "conductivity_mass_in_electron_masses": {"300 K": [0.77, 0.78, 0.86, 0.98], "600 K": [0.89, 0.89, 0.92, 1.0], "900 K": [0.98, 0.98, 1.0, 1.1]}, "seebeck_mass_in_electron_masses": {"300 K": [0.88, 0.92, 1.3, 2.4], "600 K": [1.5, 1.5, 1.7, 2.1], "900 K": [1.8, 1.8, 1.9, 2.0]}, "highest_power_factor_over_relaxation_time_1e10_W_per_m_K2_s": {"300 K": 14, "600 K": 37, "900 K": 56}, "doping_at_that_power_factor_per_cm3": {"300 K": 8e+20, "600 K": 8e+20, "900 K": 9e+20}, "seebeck_coefficient_at_that_power_factor_microvolt_per_K": {"300 K": 80, "600 K": 132, "900 K": 158}, "with_a_coefficient_of_at_least_100_microvolt_per_K": {"highest_power_factor_over_relaxation_time_1e10_W_per_m_K2_s": {"300 K": 13}, "doping_at_that_power_factor_per_cm3": {"300 K": 4e+20}, "seebeck_coefficient_at_that_power_factor_microvolt_per_K": {"300 K": 100}}, "gap_of_these_bands_eV": 2.26}, "structure": {"cell": {"a": 8.347, "b": 8.773, "c": 6.051}, "sites": [["Ag", "2a", 0, 0, 0], ["Ag", "4c", 0.25, 0.25, 0.4981], ["Nb", "2a", 0, 0, 0.4995], ["Se", "4d", 0.2452, 0, 0.7348], ["S", "4e", 0, 0.2163, 0.2748]], "relaxed_in": "r²SCAN+rVV10", "starting_structure": "a calculated one from the Open Quantum Materials Database"}, "ground_state": {"method": "r²SCAN+rVV10", "program": "dft", "energy_above_hull_meV_per_atom": 60, "magnetic_order": "none"}, "notes_on_the_results": {"notes": ["The bands are r²SCAN's, corrected by a fit to HSE06's own levels at 50 k-points. Near the edges the fit misses a point that is left out of it by about 4 meV, on average.", "The bands have a gap of 2.26 eV, against a gap of 1.65 eV in r²SCAN with spin–orbit coupling.", "Within 0.3 eV of their top, the valence bands have maxima at the zone-boundary point k = (0, 1, 0.5) (one valley), at the zone-boundary point k = (0, 1, 0.5) (one valley, 0.08 eV lower) and at the zone-boundary point k = (0, 1, 0.5) (one valley, 0.15 eV lower). Here k is in the reciprocal axes of the conventional cell. Valleys with a barrier of under 15 meV between them count as one.", "The highest power factor is sought among the dopings of 10¹⁷ to 10²¹ per cm³ that give the coefficient the carriers' own sign, and leave the Fermi level within 0.5 eV of the gap. At 300 K its coefficient is under 100 μV/K in size, so the carriers' own conduction of heat would leave a poor thermoelectric."]}, "run_times": {"this_property": ["r²SCAN single point, 2 runs (8 atoms): 8 s (48 k-points) and 15 s (180 k-points) on 4 vCPUs (AMD EPYC).", "r²SCAN single point with band energies, 3 runs (8 atoms, 48 k-points): from 15 s (bands at 7 k-points) to 20 s (bands at 70 k-points) on 4 vCPUs (AMD EPYC), summing to 52 s.", "r²SCAN+SOC single point with band energies, 4 runs (8 atoms, 48 k-points): from 16 s (bands at 37 k-points) to 24 s (bands at 84 k-points) on 16 vCPUs (AMD EPYC), summing to 83 s.", "r²SCAN+SOC single point with band energies, 3 runs (8 atoms, 48 k-points): from 21 s (bands at 8 k-points) to 32 s (bands at 9 k-points) on 4 vCPUs (AMD EPYC), summing to 76 s.", "Gaussian-process model of a hybrid's correction to the bands, 4 runs: 1 to 2 s each on 4 vCPUs (AMD EPYC), summing to 6 s.", "HSE06+SOC single point with band energies, 3 runs (8 atoms, 3×3×3 k-mesh, light settings): from 2.0 min (bands at 12 k-points) to 3.0 min (bands at 18 k-points) on 16 vCPUs (AMD EPYC), summing to 7.0 min.", "BoltzTraP2, band interpolation and Boltzmann transport (8 atoms, 18 bands, 218 irreducible k-points): 6 s on 4 vCPUs (AMD EPYC).", "BoltzTraP2, band interpolation and search for valleys (8 atoms, 18 bands, 218 irreducible k-points): 3 s on 4 vCPUs (AMD EPYC).", "Together these used 2.4 vCPU-hours."]}}